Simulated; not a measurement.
{"step": "Si3H8* → SiH3SiHSiH3* + H*", "covered_by": "CH2CHCH2*, 4 in the cell, or 2.5 a nm²", "face": "IrSi(011)", "about": "Part of a network of reactions for the thermal atomic layer deposition of IrSi on itself. The slab was cut from the crystal at rev-vdW-DF2's lattice (a = 5.556, b = 3.295, c = 6.265 Å), and is 7.4 Å thick, with its lowest 50% of atoms held and Si outermost. In rev-vdW-DF2 it had the lowest surface energy, by only 1 to 3%, of 38 endings of 9 low-index faces that aren't polar, each in its smallest cell, at chemical potentials midway between those of the film's equilibria with its two neighbouring solids. In rev-vdW-DF2's tests of this slab with Cl, CO and an adatom, a finer k-mesh than the energies' moved an energy of adsorption by up to 0.03 eV (1.6%), and more held layers by 0.07 eV (4.1%), where the percentages are of those energies' mean size.", "method": "Plane-wave PAW DFT in our DFT code. rev-vdW-DF2 made the structures and vibrations, from starts that learned potentials proposed, and r²SCAN+rVV10, optB88-vdW and RPBE are single points on those structures. optB88-vdW is close kin to rev-vdW-DF2, so their agreement shows little. RPBE has no dispersion, so it binds large fragments too weakly, to the slab and to each other. A star marks what is adsorbed. Energies are electronic, with no zero-point energy unless they say so. PET-MAD ran with D3 dispersion. The slab is Ir48Si48, with its lowest 48 atoms held, in a cell of 1.57 nm² by 27.5 Å, with a dipole correction. Its k-mesh is 2×2 shifted for structures and 2×2 shifted for energies, which are extrapolated from a Gaussian smearing of 0.2 eV. Each energy had a search for lower electronic states. rev-vdW-DF2's also tested for a magnet, and the other methods have spin only where it found one. In a bond or a structure the slab's atoms are marked (s) and the layer's (l), and z is from the slab's highest atom under the layer alone. Atoms count as bonded within 1.22 times the sum of their covalent radii plus 0.1 Å, and hollows of different stacking aren't told apart. Wavenumbers are with the slab held still, so by the reduced mass the stretch of a bond to one of its atoms is too low, by up to about half where that atom is much the lighter. The layer is held still too, so the stretch of a heavy atom's bond to one of its light atoms can be several times too low. The layer's copies are spectators, and whatever the equation names is added to them. Every structure has that same count, which stay whole on the slab but are arranged anew, and its energy is taken against the layer alone, as its own search arranged it, which needn't be the lowest way. What is added can squeeze the spectators into the rest of a small cell, which can cost more than on a wide face at this coverage. Only a metal atom that is added, bare or in a complex, may bond to spectators, and not if one of its ligands is their like. Any other bond to one counts as another species, and so as another step. Whether such a layer would form, or last at a process's temperature, isn't tested here. Each reactant and product is at its lowest found, in a cell of its own with the whole layer. But Si3H8* was sought by landing the free molecule, so a lower form may lie behind a barrier. A path may pass through such a form, and the values still count from the given one.", "the_layer_alone_in_rev-vdW-DF2": {"copies_by_their_bonds": {"C to 1 Ir; C to 1 Si (×2)": 4}}, "search": "The learned potential PET-MAD began 18 scans and 40 guesses with the bonds half made, tried tops in 112 further arrangements of the spectators, and refined the lowest. DFT tried 1 of its lowest paths, and a lower one may exist. Moves between sites, of the spectators too, are taken to be faster than the step.", "known_errors": ["Against 15 barriers of small molecules on Ru, Rh, Ir and NiAl, derived from measurements (three are those of functionals that match molecular beams, one of them RPBE), the mean absolute error was 0.41 eV (46% of the mean size) in rev-vdW-DF2, 0.50 (55%) in r²SCAN+rVV10, 0.35 (39%) in optB88-vdW and 0.16 (18%) in RPBE. On average rev-vdW-DF2 put the 7 from the gas 0.56 eV (77%) too low, the 5 splittings on the surface 0.29 eV (31%) too low and the 3 recombinations 0.28 eV (22%) too high. In rev-vdW-DF2, 29 differences between them of over 0.2 eV (0.87 on average) were 58% off, and 86% had the right sign. So rev-vdW-DF2 missed our pass mark (0.2 eV and 25%, with differences under 50% off and 85% right in sign). RPBE met it. Trends between faces are barely tested. No measured case had a halogen, a precursor or a large ligand, or was on Mo or a silicide.", "That check is of clean faces. Among spectators only two values were checked, water's binding among O on Ru and CO's barrier to burning among O on Rh (with 0.44 of a layer, against the measured 0.5), and the mean absolute error was 0.18 eV (20% of the mean size) in rev-vdW-DF2, 0.33 (37%) in r²SCAN+rVV10, 0.18 (21%) in optB88-vdW and 0.27 (30%) in RPBE. These are too few for a pass.", "A lower arrangement may exist. A fragment that is no step's reactant has seldom had such a start.", "Of 161 random states and tops on covered faces, a search twice as long from another seed found one lower by over 0.1 eV for 29 (18%), by 1.12 eV at most, and only a higher one for 25. It found one for 1 of the 2 that had none.", "In 14 random cases with no spin in the narrower cells, VASP's r²SCAN+rVV10 gave the saddles' heights over their two ends within 0.008 eV of this program's on average (1.0% of their mean size), and 0.04 eV at worst."], "outcome": "The top is a saddle that was converged on DFT's forces, with a negative curvature along its mode. DFT relaxations from its two sides gave the structures before and after it. Those could stop at 0.05 eV/Å, so either may be a shelf and no true minimum.", "top_above_the_reactants_eV": {"covered": {"rev-vdW-DF2": 0.83, "r²SCAN+rVV10": 0.81, "optB88-vdW": 1.05, "RPBE": 1.67, "range": "0.86 eV, 79% of their mean size (0.24 eV without RPBE)"}, "clean": {"rev-vdW-DF2": -0.02, "r²SCAN+rVV10": -0.02, "optB88-vdW": -0.01, "RPBE": -0.04}}, "top_above_the_free_molecule_eV": {"covered": {"rev-vdW-DF2": 0.39, "r²SCAN+rVV10": 0.35, "optB88-vdW": 0.46, "RPBE": 2.01, "range": "1.66 eV, 207% of their mean size (0.11 eV without RPBE)", "signs": "agree"}, "clean": {"rev-vdW-DF2": -0.61, "r²SCAN+rVV10": -0.71, "optB88-vdW": -0.64, "RPBE": 0.38}}, "top_above_the_products_eV": {"covered": {"rev-vdW-DF2": 2.27, "r²SCAN+rVV10": 2.51, "optB88-vdW": 2.25, "RPBE": 2.43, "range": "0.26 eV, 11% of their mean size (0.26 eV without RPBE)"}, "clean": {"rev-vdW-DF2": 2.07, "r²SCAN+rVV10": 2.48, "optB88-vdW": 1.8, "RPBE": 1.85}}, "reaction_energy_eV": {"clean": {"rev-vdW-DF2": -2.08, "r²SCAN+rVV10": -2.49, "optB88-vdW": -1.81, "RPBE": -1.89}}, "rise_of_the_top_from_the_clean_face_eV": {"rev-vdW-DF2": 1.0, "r²SCAN+rVV10": 1.07, "optB88-vdW": 1.1, "RPBE": 1.63, "range": "0.63 eV, 52% of their mean size (0.10 eV without RPBE)", "signs": "agree"}, "rates": {"about": "By transition-state theory, at kT/h over the highest in free energy of the top and the two sides, with no tunnelling, diffusion or count of equivalent paths. Where two fragments meet, a constant is per site, and is to be multiplied by both coverages. The adsorbate's atoms vibrate harmonically on a rigid slab, with imaginary modes and those under 50 cm⁻¹ raised to that, which understates the entropy of what is loosely bound. They leave out the layer's own vibrations and the entropy of its arrangements.", "°C": [200, 300, 400], "forward": {"rev-vdW-DF2_zero_point_change_to_the_top_eV": -0.08, "rev-vdW-DF2_prefactor_over_the_top_at_300_°C_per_s": "6.0e+11", "log10_rate_constant_per_s": {"rev-vdW-DF2": [3.8, 5.2, 6.2], "r²SCAN+rVV10": [4.1, 5.4, 6.4], "optB88-vdW": [1.4, 3.3, 4.5], "RPBE": [-5.1, -2.2, -0.1], "range": [9.2, 7.6, 6.5], "range_without_RPBE": [2.7, 2.1, 1.9]}}, "backward": {"rev-vdW-DF2_zero_point_change_to_the_top_eV": -0.07, "rev-vdW-DF2_prefactor_over_the_top_at_300_°C_per_s": "9.1e+13", "log10_rate_constant_per_s": {"rev-vdW-DF2": [-9.5, -5.3, -2.4], "r²SCAN+rVV10": [-12.1, -7.5, -4.2], "optB88-vdW": [-9.4, -5.2, -2.3], "RPBE": [-11.2, -6.8, -3.6], "range": [2.7, 2.3, 1.9], "range_without_RPBE": [2.7, 2.3, 1.9]}}, "from_the_gas": {"about": "Of an ideal gas that is trapped at every collision, and then either leaves or takes this step, on 15 sites a nm². It assumes a free way to where the path begins, which may be a ready hole in the layer, so the real chance may be orders of magnitude lower.", "collisions_per_site_and_s_at_10_Pa": [8400.0, 7600.0, 7000.0], "log10_chance_per_collision_if_the_way_in_is_free": {"rev-vdW-DF2": [-9.1, -8.3, -7.7], "r²SCAN+rVV10": [-8.7, -8.0, -7.5], "optB88-vdW": [-9.9, -8.9, -8.3], "RPBE": [-26.4, -22.6, -19.9], "range": [17.7, 14.6, 12.4], "range_without_RPBE": [1.2, 0.9, 0.8]}}}, "in_rev-vdW-DF2": {"apart": {"Si3H8*": "it lies clear of the slab", "H*": "H to 1 Ir", "SiH3SiHSiH3*": "Si to 2 Ir; Si to 1 Ir and 1 Si; H to 1 Si"}, "along_the_path": {"before": {"eV_against_the_top_on_the_structures_mesh": -0.24, "parting_Si5–H6_Å": 1.51, "bonded": "no bond to the slab"}, "top": {"eV_against_the_top_on_the_structures_mesh": 0.0, "parting_Si5–H6_Å": 1.6, "bonded": "Si to 1 Si; H to 1 Si; H to 1 Ir"}, "after": {"eV_against_the_top_on_the_structures_mesh": -2.09, "parting_Si5–H6_Å": 3.05, "bonded": "Si to 1 Ir; H to 1 Ir (×2); Si to 2 Ir; H to 1 Si"}}, "at_the_top": {"bonds_to_the_slab_Å": {"Si5–Si(s)": [2.89], "H6–Si(s)": [1.81], "H7–Ir(s)": [1.92]}, "own_bonds_Å": {"Si1–H2": 1.49, "Si1–H3": 1.49, "Si1–H4": 1.5, "Si1–Si5": 2.35, "Si5–H6": 1.6, "Si5–H7": 1.57, "Si5–Si8": 2.37, "Si8–H9": 1.5, "Si8–H10": 1.5, "Si8–H11": 1.49}, "bader_charge_e": -0.08, "bader_charges_e": {"Si1": 2.04, "Si5": 1.0, "Si8": 1.93}, "work_function_eV": {"the_layer_alone": 4.29, "with_it": 4.2}, "wavenumbers_cm-1": "155i 52 62 84 92 108 130 174 242 342 383 412 463 472 511 530 566 771 819 831 906 907 914 918 946 1368 1556 2119 2128 2143 2145 2153 2161", "to_the_nearest_spectators_Å": ["H11–H(l) 2.33", "Si1–H(l) 2.85", "Si1–H(l) 2.88"]}}, "notes": ["Si3H8* is bound differently on the clean face (H to 1 Ir), so the two faces' values are of unlike states.", "The clean face's top is no saddle.", "Where a top lies below the reactants or the products, the barrier is only the rise to the higher of those.", "In RPBE the reactant lies above the free molecule at this structure, so barriers and rates from that state mean little there."], "doubts": ["Some of these results are doubtful; see the notes after them."], "notes_on_the_results": {"doubts": ["On PET-MAD 10 of 56 starts of Si3H8* broke up, so it may split where it reaches the slab, as most of those starts put it in a ready hole in the layer. Its state is only the lowest that stayed whole.", "In rev-vdW-DF2 3 of 5 starts of Si3H8* on the clean face didn't stay as they were. The lowest of those became SiH3SiH2SiH2* + H*, 0.68 eV below the given state, which may be short-lived.", "On PET-MAD 49 of 112 starts of Si3H8* on the clean face broke up, so it may split as it lands. Its state is only the lowest that stayed whole.", "In rev-vdW-DF2 1 of 4 starts of SiH3SiHSiH3* on the clean face didn't stay as they were. The lowest of those became SiH3SiHSiH2* + H*, 0.59 eV above the given state, which may be short-lived."]}, "run_times": ["a search for a fragment's layers with the learned potential PET-MAD (208 atoms): 10,047 s on 16 vCPUs (AMD EPYC).", "anneals by molecular dynamics, and relaxations with a learned potential, and not DFT (128 atoms): 137 s on one shared H100.", "relaxations with a learned potential, and not DFT (128 atoms): 2 s on one shared H100.", "rev-vdW-DF2 relaxation of a slab in our DFT code, 5 runs (128 atoms): 119 to 173 s each on 16 vCPUs (AMD EPYC).", "rev-vdW-DF2 single point on a slab in our DFT code, with a search for lower electronic states, 4 runs (128 to 139 atoms): 56 to 772 s each on 16 vCPUs (AMD EPYC, Intel Xeon).", "a search for a fragment's poses with the learned potential PET-MAD (107 atoms): 722 s on 16 vCPUs (AMD EPYC).", "a search for a step's saddles with the learned potential PET-MAD, 2 runs (107 to 139 atoms): 1,189 to 4,118 s each on 16 vCPUs (AMD EPYC, Intel Xeon).", "a search for a fragment's poses among spectators with the learned potential PET-MAD (139 atoms): 724 s on 16 vCPUs (AMD EPYC).", "rev-vdW-DF2 search for a saddle and its ends in our DFT code, with the learned potential PET-MAD choosing the steps (139 atoms): 3,311 s on 16 vCPUs (Intel Xeon).", "r²SCAN+rVV10 single point on a slab in our DFT code, with a search for lower electronic states, 2 runs (128 to 139 atoms): 245 to 270 s each on 16 vCPUs (Intel Xeon).", "optB88-vdW single point on a slab in our DFT code, with a search for lower electronic states, 2 runs (128 to 139 atoms): 41 to 45 s each on 16 vCPUs (AMD EPYC).", "RPBE single point on a slab in our DFT code, with a search for lower electronic states, 2 runs (128 to 139 atoms): 37 to 44 s each on 16 vCPUs (AMD EPYC, Intel Xeon).", "rev-vdW-DF2 force constants of an adsorbate by finite differences in our DFT code, 2 runs (139 atoms): 882 to 1,845 s each on 16 vCPUs (Intel Xeon)."]}